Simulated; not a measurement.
{"formula": "AgInS2", "space_group": "I-42d", "property": "Seebeck coefficient against doping and temperature", "of": {"carriers": "holes"}, "method": {"name": "Boltzmann equation at a constant relaxation time, on r²SCAN's bands with spin–orbit coupling", "program": "The DFT code and BoltzTraP2 26.3.1", "known_error": "In our tests on 18 doped crystals with gaps under 1 eV in r²SCAN, it missed 76 measured coefficients by 24 μV/K in the median, and nine in ten by under 100."}, "notes": ["BoltzTraP2 interpolated the bands from 130 k-points that symmetry leaves distinct, and misses further points near the edges by about 1 meV.", "Each mass is that of one parabolic band with as many holes and the same conductivity or Seebeck coefficient. Those are of the holes alone, and count the undoped crystal's own among them.", "The values without an axis are for grains of all orientations side by side.", "While one sign of carrier conducts, the coefficient depends on how the relaxation time changes with energy, and not on its length. The second set of values has scattering in proportion to the density of states, which in doped crystals missed measurements by more, nearly always falling short, and sometimes had the wrong sign.", "Doping only moves the Fermi level in the static crystal's bands, which is crude at 10²¹ per cm³. Phonon drag and polarons are left out, and whether the crystal can be so doped or so heated isn't calculated.", "The remaining notes are on the crystal's structure and ground state.", "r²SCAN puts Cu's and Ag's filled d levels too high, so such a compound's gap is typically 0.6 to 1.1 eV too narrow, and can close."], "caution": "Some of these results are doubtful; see the notes after them.", "structure": {"cell": {"a": 5.898, "c": 11.327}, "sites": [["Ag", "4a", 0, 0, 0], ["In", "4b", 0, 0, 0.5], ["S", "8d", 0.2619, 0.25, 0.125]], "relaxed_in": "r²SCAN", "starting_structure": "a measured one from the Crystallography Open Database"}, "values": {"net_doping_per_cm3": [1e+18, 1e+19, 1e+20, 1e+21], "seebeck_coefficient_microvolt_per_K": {"300 K": [498, 308, 160, 70], "600 K": [652, 456, 272, 128], "900 K": [294, 528, 341, 170]}, "seebeck_coefficient_with_scattering_by_density_of_states_microvolt_per_K": {"300 K": [386, 197, 61, 17], "600 K": [504, 328, 151, 43], "900 K": [-495, 226, 221, 77]}, "seebeck_coefficient_by_axis_microvolt_per_K": {"a": {"300 K": [535, 342, 178, 70], "600 K": [668, 471, 282, 127], "900 K": [296, 533, 346, 170]}, "c": {"300 K": [462, 272, 133, 72], "600 K": [627, 432, 254, 129], "900 K": [291, 517, 333, 170]}}, "conductivity_over_relaxation_time_1e18_per_ohm_m_s": {"300 K": [0.034, 0.33, 2.7, 21], "600 K": [0.025, 0.24, 2.3, 19], "900 K": [0.031, 0.2, 1.9, 17]}, "conductivity_over_relaxation_time_by_axis_1e18_per_ohm_m_s": {"a": {"300 K": [0.025, 0.25, 2.5, 21], "600 K": [0.023, 0.23, 2.2, 19], "900 K": [0.03, 0.19, 1.9, 16]}, "c": {"300 K": [0.051, 0.48, 3.3, 20], "600 K": [0.029, 0.28, 2.5, 19], "900 K": [0.033, 0.21, 2.0, 17]}}, "undoped_seebeck_coefficient_microvolt_per_K": {"600 K": -515, "900 K": -352}, "undoped_seebeck_coefficient_with_scattering_by_density_of_states_microvolt_per_K": {"600 K": -675, "900 K": -438}, "undoped_seebeck_coefficient_by_axis_microvolt_per_K": {"a": {"600 K": -524, "900 K": -353}, "c": {"600 K": -499, "900 K": -351}}, "undoped_conductivity_over_relaxation_time_1e18_per_ohm_m_s": {"600 K": 0.0016, "900 K": 0.045}, "undoped_conductivity_over_relaxation_time_by_axis_1e18_per_ohm_m_s": {"a": {"600 K": 0.0016, "900 K": 0.044}, "c": {"600 K": 0.0017, "900 K": 0.047}}, "undoped_carriers_of_each_sign_per_cm3": {"600 K": 8300000000000000.0, "900 K": 2.6e+17}, "fermi_level_below_the_valence_band_top_eV": {"300 K": [-0.08, -0.02, 0.06, 0.2], "600 K": [-0.24, -0.12, 0.01, 0.18], "900 K": [-0.43, -0.26, -0.08, 0.14]}, "conductivity_mass_in_electron_masses": {"300 K": [0.83, 0.86, 1.0, 1.4], "600 K": [1.1, 1.2, 1.2, 1.5], "900 K": [1.4, 1.4, 1.5, 1.7]}, "seebeck_mass_in_electron_masses": {"300 K": [1.0, 1.1, 1.4, 2.4], "600 K": [1.7, 1.7, 1.9, 2.5], "900 K": [2.1, 2.1, 2.2, 2.5]}, "highest_power_factor_over_relaxation_time_1e10_W_per_m_K2_s": {"300 K": 10, "600 K": 31, "900 K": 48}, "doping_at_that_power_factor_per_cm3": {"300 K": 1e+21, "600 K": 1e+21, "900 K": 1e+21}, "seebeck_coefficient_at_that_power_factor_microvolt_per_K": {"300 K": 70, "600 K": 128, "900 K": 170}, "with_a_coefficient_of_at_least_100_microvolt_per_K": {"highest_power_factor_over_relaxation_time_1e10_W_per_m_K2_s": {"300 K": 9.2}, "doping_at_that_power_factor_per_cm3": {"300 K": 4e+20}, "seebeck_coefficient_at_that_power_factor_microvolt_per_K": {"300 K": 101}}, "gap_of_these_bands_eV": 0.81}, "ground_state": {"method": "r²SCAN", "program": "dft", "energy_above_hull_meV_per_atom": 0, "magnetic_order": "none"}, "notes_on_the_results": {"notes": ["The undoped crystal's own electrons and holes change the coefficient by 10 μV/K or more up to 10¹⁸ per cm³ at 900 K, and the second set's often at heavier doping and lower temperature too. Those values hang on the gap, and on giving electrons and holes the same relaxation time. r²SCAN usually makes a gap too narrow. HSE06 gives these bands a gap of 1.48 eV.", "The bands have a gap of 0.81 eV, against a gap of 0.82 eV without spin–orbit coupling.", "Within 0.3 eV of their top, the valence bands have maxima at Γ (one valley), at Γ (one valley, 0.18 eV lower) and at Γ (one valley, 0.21 eV lower).", "The undoped values hang on the gap, and the coefficient above all on the assumption that electrons and holes have the same relaxation time. At 600 K they hold only for a perfect crystal, since a real one's defects can outnumber so few carriers. At 300 K the gap is too wide for the sums to give them.", "The highest power factor is sought among the dopings of 10¹⁷ to 10²¹ per cm³ that give the coefficient the carriers' own sign, and leave the Fermi level within 0.5 eV of the gap. At 300, 600 and 900 K it is still rising at one of those limits. At 300 K its coefficient is under 100 μV/K in size, so the carriers' own conduction of heat would leave a poor thermoelectric."]}, "run_times": {"this_property": ["r²SCAN+SOC single point with band energies, 4 runs (8 atoms, 5×5×5 k-mesh): from 14 s (bands at 27 k-points) to 47 s (bands at 74 k-points) on 16 vCPUs, summing to 1.7 min.", "BoltzTraP2, band interpolation and Boltzmann transport (8 atoms, 10 bands, 130 irreducible k-points): 9 s on 4 vCPUs (Intel Xeon).", "BoltzTraP2, band interpolation and search for valleys (8 atoms, 10 bands, 130 irreducible k-points): 8 s on 4 vCPUs (Intel Xeon).", "Together these used 29 vCPU-minutes."]}}